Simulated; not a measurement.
{"formula": "Cs3PbCd2Br9", "space_group": "P-3m1", "property": "Bader charges", "method": {"name": "r²SCAN+rVV10, with Bader's analysis of the density", "program": "our DFT code", "known_error": "In our tests on over 100 crystals, our DFT code's and VASP's mean charges of an element differed by 0.01 e in the median, and by about 0.3 e at most, in perchlorates, where our DFT code's match a calculation with all the electrons."}, "notes": ["A Bader charge is not an oxidation state: in a salt it's usually smaller, and in an alloy it also counts how the atoms share the space.", "Our own script averages the atoms' charges, and gives any maximum of the density on a bond between two like atoms of a non-metal or metalloid to those atoms.", "The values leave out spin–orbit coupling.", "The remaining notes are on the crystal's structure and ground state.", "With spin–orbit coupling a gap in r²SCAN+rVV10 is usually too narrow, so it needn't be nearer the real one than the gap without."], "caution": "The crystal's structure or ground state is in some doubt; see the notes after the results.", "values": {"mean_charges_e": {"Cs": 0.87, "Pb": 1.2, "Cd": 1.09, "Br": -0.67}, "mean_basin_volumes_Å3": {"Cs": 41.1, "Pb": 23.4, "Cd": 16.6, "Br": 39.0}}, "structure": {"cell": {"a": 7.935, "c": 9.747}, "sites": [["Cs", "1a", 0, 0, 0], ["Cs", "2d", "1/3", "2/3", 0.3298], ["Pb", "1b", 0, 0, 0.5], ["Cd", "2d", "1/3", "2/3", 0.8428], ["Br", "3e", 0.5, 0, 0], ["Br", "6i", 0.1727, 0.8273, 0.6767]], "relaxed_in": "r²SCAN+rVV10", "starting_structure": "a calculated one from the Alexandria database"}, "ground_state": {"method": "r²SCAN+rVV10", "program": "our DFT code", "energy_above_hull_meV_per_atom": 19, "magnetic_order": "none"}, "notes_on_the_results": {"notes": ["The remaining notes are on the crystal's structure and ground state.", "Spin–orbit coupling narrows the gap in r²SCAN+rVV10 little, if at all. In our tests on such compounds of Pb, Bi or Po, that gap was typically 20 to 30% narrower than HSE06's, which may itself be too wide."]}, "run_times": {"this_property": ["Our DFT code, r²SCAN+rVV10 single point with Bader charges (15 atoms, 100 k-points): 18 s on 16 vCPUs (Intel Xeon)."]}}